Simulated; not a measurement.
{"material": "amorphous Ge₄₄Te₅₀Se₆", "nominal_atomic_percent": {"Ge": 44.0, "Se": 6.0, "Te": 50.0}, "how_its_cells_were_made": "A learned potential (a NEP) cooled 6 melts of about 100 atoms (starting temperature 1200 K) at 0.7 to 6.3 K/ps, under 0.3 GPa, and another, PET-MAD, annealed them. VASP, in r²SCAN+rVV10 without spin, then relaxed each glass's atoms and volume at 0 K. The melts were cooled under a load, which was chosen to bring six trial glasses near their measured densities. So fast a quench leaves more disorder than a real glass has, and the composition may really crystallise or unmix.", "cell": "Number 3 of 6. One cell's values scatter about the glass's.", "atoms_in_the_cell": {"Ge": 44, "Se": 6, "Te": 50}, "structure": {"method": "A learned potential's quench, last relaxed in r²SCAN+rVV10 by our DFT code.", "cubic_cell_side_angstrom": 14.495, "positions_angstrom": {"Ge": [[3.62, 9.14, 10.46], [7.74, 13.32, 6.65], [6.92, 9.66, 8.14], [2.56, 7.93, 0.07], [3.02, 4.63, 4.28], [10.34, 4.34, 7.28], [2.76, 0.28, 5.84], [13.03, 10.12, 7.92], [9.91, 6.86, 9.24], [11.68, 14.2, 0.93], [11.45, 8.75, 6.3], [10.07, 2.05, 3.43], [1.55, 5.26, 11.93], [13.41, 6.05, 4.59], [14.24, 12.98, 6.78], [5.1, 14.19, 13.3], [13.37, 10.33, 0.56], [0.95, 1.78, 5.18], [10.99, 3.55, 14.19], [6.5, 9.68, 0.45], [4.19, 0.33, 2.39], [10.34, 4.22, 10.5], [2.67, 8.06, 6.74], [9.66, 0.43, 9.15], [13.63, 13.95, 13.82], [10.4, 9.85, 12.23], [4.66, 4.64, 10.63], [7.79, 2.1, 8.69], [6.8, 3.9, 3.99], [2.45, 1.84, 12.51], [8.5, 12.3, 13.83], [6.03, 7.01, 2.36], [7.84, 12.46, 3.21], [4.2, 6.81, 9.43], [12.55, 6.62, 12.91], [13.09, 2.93, 12.62], [7.88, 1.93, 12.82], [0.41, 12.58, 3.15], [9.79, 6.09, 2.68], [4.86, 1.48, 6.08], [2.23, 11.97, 14.23], [2.58, 10.66, 7.32], [13.74, 2.25, 8.82], [9.44, 10.72, 5.93]], "Se": [[1.65, 2.94, 3.21], [9.98, 5.32, 12.68], [12.23, 1.73, 2.07], [7.99, 3.59, 6.85], [12.52, 12.58, 8.3], [9.37, 7.69, 7.01]], "Te": [[4.38, 4.02, 6.45], [9.09, 0.03, 0.77], [4.76, 2.17, 13.93], [7.54, 7.83, 10.2], [7.78, 9.9, 12.14], [5.38, 12.78, 1.01], [2.82, 2.83, 10.01], [13.17, 6.84, 7.19], [1.09, 14.36, 1.07], [0.1, 3.68, 6.68], [2.93, 13.67, 11.94], [4.7, 4.69, 2.24], [4.08, 5.54, 13.0], [8.93, 11.62, 8.46], [7.71, 6.8, 4.32], [9.96, 13.16, 4.82], [8.5, 3.6, 1.78], [1.13, 9.74, 1.74], [10.99, 4.44, 4.57], [5.32, 7.43, 7.12], [6.69, 11.06, 5.41], [13.52, 0.05, 4.75], [5.66, 0.56, 8.36], [0.23, 10.63, 5.7], [10.26, 1.54, 11.51], [14.27, 11.54, 12.87], [3.95, 9.74, 13.01], [3.3, 12.88, 4.17], [1.87, 13.84, 8.07], [11.64, 8.72, 10.23], [7.16, 3.77, 10.71], [7.14, 14.02, 11.72], [0.62, 7.72, 12.65], [1.86, 6.25, 8.52], [12.91, 5.27, 0.81], [6.41, 0.95, 4.04], [0.73, 3.69, 14.08], [11.84, 8.2, 3.75], [4.7, 9.19, 2.58], [7.3, 7.09, 0.14], [10.76, 12.39, 12.37], [1.99, 7.03, 4.38], [13.17, 4.46, 10.4], [12.15, 11.95, 2.3], [11.38, 8.59, 14.42], [13.95, 0.65, 11.51], [5.06, 11.07, 9.46], [11.37, 1.75, 7.53], [8.83, 10.48, 1.73], [1.27, 9.95, 9.59]]}}, "density": {"method": "The volume that VASP's r²SCAN+rVV10 gave after the learned potential's quench.", "known_error": "It was about 4% under the measured density in 32 chalcogenide glasses and films.", "g_per_cm3": 5.48}, "thermal_conductivity": {"method": "Calculated by the harmonic theory of Allen and Feldman, in r²SCAN+rVV10 without spin, by our plane-wave PAW DFT code. That relaxed the cell's atoms again at its volume, to 0.003 eV/Å, and found its force constants by perturbation theory, at 300 eV and Γ. They were interpolated to 4×4×4 wavevectors. The long-ranged forces of the Born charges are left out in this cell, where the filled and empty levels at that k-point, which may be a defect's, lie within 0.5 eV, and the levels there are smeared by 0.05 eV. A mode's diffusivity sums its couplings to the others by the heat flux, and we gave that sum's delta function a Gaussian's standard deviation of 0.32 meV, which is four spacings of the lower half of the modes. The modes have Bose–Einstein statistics, and the structure is frozen at every temperature. Anharmonicity, the long free paths of sound waves, any electrons' heat and a film's interfaces are left out.", "known_error": "It usually reads low, and it failed its check on changes. For about 35 chalcogenide glasses and films at room temperature, it gave a median of about 0.75 of the measured value, and 0.6 to 1.15 for eight in ten. Most bulk selenides read about 0.7, as did Ge₂Sb₂Te₅, the best-measured film, while one laboratory's films and two Te-rich glasses mostly read high. It followed the changes among bulk Ge–Ga–Se glasses, but among like tellurides it did worse than assuming none. Other temperatures are unchecked, and many such glasses soften or crystallise below 600 K.", "at_300_k_w_per_m_k": 0.153, "along_x_y_and_z_at_300_k_w_per_m_k": [0.165, 0.156, 0.137], "by_temperature_w_per_m_k": {"100 K": 0.142, "150 K": 0.148, "200 K": 0.151, "250 K": 0.152, "300 K": 0.153, "400 K": 0.153, "500 K": 0.154, "600 K": 0.154}}, "notes_on_the_results": {"remarks": ["4 of the 6 melts showed Bragg peaks at first, and ended amorphous only when cooled again, faster."]}, "run_times": ["r²SCAN+rVV10 relaxation, perturbation theory and Allen–Feldman sums in our DFT code (100 atoms): 812 s on 16 vCPUs (AMD EPYC)."]}